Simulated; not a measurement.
{"formula": "C13H7ClF3NO2S", "space_group": "P-1", "property": "effective masses", "method": {"name": "r²SCAN+rVV10 without spin–orbit coupling or phonons, as the bare bands' conductivity masses, averaged over each edge's carriers at 300 K", "program": "The DFT code and BoltzTraP2 26.3.1"}, "notes": ["A carrier's mass is the harmonic mean over directions.", "The distance to the next band is the least at one k-point, among the states within 0.1 eV of the edge.", "A density-of-states mass gives the effective density of states at 300 K, and can lie under the conductivity mass where a band isn't parabolic.", "Values are capped at 50 mₑ. A heavier mass is only rough, and the interpolation's noise can make it far too light.", "Coordinates of k are in the reciprocal axes of the conventional cell.", "The remaining notes are on the crystal's structure and ground state.", "In a crystal of molecules, the gap in r²SCAN+rVV10 was typically 35 to 45% narrower than by G₀W₀ in our tests."], "structure": {"cell": {"a": 6.836, "b": 8.288, "c": 11.647, "alpha": 82.27, "beta": 85.32, "gamma": 71.15}, "sites": [["C", "2i", 0.0157, 0.1195, 0.3483], ["C", "2i", 0.0094, 0.2862, 0.504], ["C", "2i", 0.094, 0.7776, 0.5675], ["C", "2i", 0.159, 0.6789, 0.8693], ["C", "2i", 0.1725, 0.8459, 0.8582], ["C", "2i", 0.2042, 0.5706, 0.9712], ["C", "2i", 0.2299, 0.081, 0.3353], ["C", "2i", 0.2232, 0.2453, 0.4904], ["C", "2i", 0.2385, 0.8953, 0.9556], ["C", "2i", 0.26, 0.6269, 0.0679], ["C", "2i", 0.2794, 0.7884, 0.0596], ["C", "2i", 0.289, 0.5151, 0.1812], ["C", "2i", 0.3344, 0.144, 0.4064], ["H", "2i", 0.0743, 0.6349, 0.4299], ["H", "2i", 0.1141, 0.6336, 0.7959], ["H", "2i", 0.1989, 0.4404, 0.9756], ["H", "2i", 0.2605, 0.7475, 0.5565], ["H", "2i", 0.3165, 0.002, 0.2698], ["H", "2i", 0.3286, 0.8335, 0.1315], ["H", "2i", 0.5008, 0.1136, 0.3961], ["O", "2i", 0.2923, 0.1098, 0.0434], ["O", "2i", 0.265, 0.1469, 0.8569], ["N", "2i", 0.2671, 0.061, 0.9521], ["S", "2i", 0.1105, 0.9856, 0.73], ["Cl", "2i", 0.3547, 0.3203, 0.5812], ["F", "2i", 0.1054, 0.5295, 0.2399], ["F", "2i", 0.3754, 0.3487, 0.167], ["F", "2i", 0.4074, 0.5556, 0.2524]], "relaxed_in": "r²SCAN+rVV10", "starting_structure": "a measured one from the Crystallography Open Database"}, "values": {"electron_mass_mₑ": 7.1, "electron_masses_by_direction_mₑ": {"at 2° from [110]": 2.4, "at 13° from [1−10]": "over 50", "at 2° from the normal to the ab plane": "over 50"}, "electron_density_of_states_mass_mₑ": 11, "effective_density_of_conduction_states_at_300_K_per_cm3": 9.3e+20, "conduction_bottom_at": "zone-boundary point k = (0.5, 0, 0.5)", "distance_to_the_next_conduction_band_eV": 0.07, "hole_mass_mₑ": 10, "hole_masses_by_direction_mₑ": {"at 7° from a": 6.4, "at 12° from the normal to the ac plane": 8.6, "at 3° from the normal to the ab plane": "over 50"}, "hole_density_of_states_mass_mₑ": 6.0, "effective_density_of_valence_states_at_300_K_per_cm3": 3.7e+20, "valence_top_at": "zone-boundary point k = (0.5, 0.5, 0)", "distance_to_the_next_valence_band_eV": 0.14}, "ground_state": {"method": "r²SCAN+rVV10", "program": "dft", "energy_above_hull_meV_per_atom": 383, "magnetic_order": "none"}, "notes_on_the_results": {"notes": ["Electrons, whose edge lies at the zone-boundary point k = (0.5, 0, 0.5): 2.41 mₑ at 2° from [110], 130 at 13° from [1−10] and 930 at 2° from the normal to the ab plane, with a harmonic mean of 7.09. Their density-of-states mass, with all bands and valleys, is 11.1 mₑ. At the edge's own wavevector, the next band lies 0.29 eV higher. Among the states within 0.1 eV of the edge, that vertical distance falls to about 0.07 eV.", "Holes, whose edge lies at the zone-boundary point k = (0.5, 0.5, 0): 6.44 mₑ at 7° from a, 8.55 at 12° from the normal to the ac plane and 73 at 3° from the normal to the ab plane, with a harmonic mean of 10.5. Their density-of-states mass, with all bands and valleys, is 6.00 mₑ. At the edge's own wavevector, the next band lies 0.25 eV lower. Among the states within 0.1 eV of the edge, that vertical distance falls to about 0.14 eV.", "The remaining notes are on the crystal's structure and ground state.", "Its volume ends 8% smaller than in the measured structure from which it began. The calculation leaves out thermal and zero-point expansion."], "on_the_method": {"known_error": "We have no test on crystals of molecules or on bands as narrow as its electrons' and holes', whose masses depend strongly on the functional, and whose real carriers often hop as small polarons."}}, "run_times": {"this_property": ["r²SCAN+rVV10 single point with band energies, 5 runs (56 atoms, 18 k-points): from 10 s (bands at 46 k-points) to 1.7 min (bands at 320 k-points) on 16 vCPUs, summing to 6.5 min.", "BoltzTraP2, band interpolation and Boltzmann transport (56 atoms, 6 bands, 473 irreducible k-points): 5 s on 4 vCPUs (Intel Xeon).", "Together these used 1.7 vCPU-hours."]}}